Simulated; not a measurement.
{"material": "WSe₂ on ZrNI", "family": "stacked monolayers of unlike semiconductors", "design": {"first": "ZrNI", "second": "WSe2"}, "what": "The band offsets of one monolayer on another. The barrier for an electron is the second sheet's conduction edge less the first's, and for a hole the first's valence edge less the second's. Where a sheet's two faces are of different elements, the one named last faces the other sheet. A polar sheet's free structure may be given either way up. No sheet's stability was tested. Structures are Cartesian, in Å.", "method": "Each free sheet is relaxed in r²SCAN+rVV10 within its structure type, after a rough relaxation in PBEsol. Its band edges against the vacuum are HSE06's, with r²SCAN's shift by spin–orbit coupling. A slightly strained common cell, relaxed in r²SCAN+rVV10, adds the dipole that joining makes. It stands for a twisted or incommensurate stack, on which the spacing and binding depend. The sheets' mixing of states and screening of each other are left out, as are excitons, and an alloy is one ordered cell. All is in VASP, without spin polarisation.", "check_against_measurements": {"summary": "No barrier for electrons was scored against a measurement in this family. Five between dichalcogenides of Mo, W or Pt were missed by 0.07 eV on average (Baranowski 2017, Li 2021, Catanzaro 2023, Zhao 2024, Zhang 2025). The one that was found for another sheet, from MoS₂ into BN, is converted from two measurements for holes that disagree (Xing 2020, Huberich 2026), and the calculation is 1.3 eV under their mean. The barrier for holes failed its check, mostly through doubtful measurements that it missed by up to 2.8 eV, as from WSe₂ into SnS₂ (Zribi 2019). It was 0.4 to 0.5 eV too small into BN from three dichalcogenides (Ulstrup 2019, Sushko 2020, Magorrian 2022), and 0.4 too large from MoSe₂ into PbI₂ (Xiao 2020). From WS₂ into GaS it is 0.97 eV, against 0.58 for stoichiometric GaS and 0.92 for a sulphur-poor film (Lu 2021). The least change below is a guess from those misses. No binding energy was checked.", "properties": {"barrier for electrons": {"bar": "unchecked", "least_change_taken_as_resolved": "0.6 eV"}}, "failed": {"barrier for holes": "an error in a change of 1.12 eV, against a bar of 0.35 and 1.07 for predicting no change, mostly through three doubtful measurements among nine"}}, "caution": "Some of these results are doubtful; see the notes after them.", "first": {"name": "ZrNI", "formula": "ZrNI", "structure_type": "like β-ZrNCl", "edges_against_the_facing_vacuum_eV": {"r2SCAN": {"valence": -5.432, "conduction": -4.397}, "HSE06": {"valence": -5.728, "conduction": -4.191}, "HSE06_with_spin_orbit_shift": {"valence": -5.343, "conduction": -4.175}}, "edges_in_this_cell's_zone": ["Γ", "K"], "gap_eV": 1.168, "least_direct_gap_eV": 2.398, "vacuum_rise_from_far_to_facing_side_eV": -0.0, "before_relaxing": {"symbols": ["I", "Zr", "N", "N", "Zr", "I"], "cell": [[3.62, 0.0, 0.0], [-1.81, 3.135012, 0.0], [0.0, 0.0, 21.206068]], "positions": [[1.81, 1.045004, 7.0], [0.0, 0.0, 9.303034], [-0.0, 2.090008, 9.753034], [0.0, 0.0, 11.453034], [-0.0, 2.090008, 11.903034], [1.81, 1.045004, 14.206068]]}, "relaxed": {"symbols": ["I", "Zr", "N", "N", "Zr", "I"], "cell": [[3.727446, 0.0, 0.0], [-1.863723, 3.228063, 0.0], [0.0, 0.0, 20.955264]], "positions": [[1.863723, 1.076021, 7.0], [0.0, -0.0, 9.203664], [0.0, 2.152042, 9.609057], [0.0, -0.0, 11.346207], [0.0, 2.152042, 11.7516], [1.863723, 1.076021, 13.955264]]}}, "second": {"name": "WSe2", "formula": "WSe2", "structure_type": "trigonal prisms, like MoS₂", "edges_against_the_facing_vacuum_eV": {"r2SCAN": {"valence": -5.308, "conduction": -3.622}, "HSE06": {"valence": -5.493, "conduction": -3.472}, "HSE06_with_spin_orbit_shift": {"valence": -5.248, "conduction": -3.527}}, "edges_in_this_cell's_zone": ["K", "K"], "gap_eV": 1.72, "least_direct_gap_eV": 1.72, "vacuum_rise_from_far_to_facing_side_eV": -0.0, "before_relaxing": {"symbols": ["Se", "W", "Se"], "cell": [[3.3667, 0.0, 0.0], [-1.68335, 2.915648, 0.0], [0.0, 0.0, 17.362545]], "positions": [[-0.0, 1.943765, 7.0], [0.0, 0.0, 8.681272], [-0.0, 1.943765, 10.362545]]}, "relaxed": {"symbols": ["Se", "W", "Se"], "cell": [[3.304491, 0.0, 0.0], [-1.652245, 2.861773, 0.0], [0.0, 0.0, 17.333978]], "positions": [[-0.0, 1.907849, 7.0], [-0.0, 0.0, 8.666989], [-0.0, 1.907849, 10.333978]]}}, "alignment": "type II, with electrons in ZrNI and holes in WSe₂, 1.02 eV apart", "barriers_from_first_into_second_eV": {"electron": 0.702, "hole": -0.15}, "stack": {"principal_strains": [[0.0119, 0.0119], [-0.0115, -0.0115]], "spacing_A": 3.701, "rigid_binding_meV_per_A2": 16.1, "rise_of_second_sheet_by_the_dipole_eV": 0.055, "before_relaxing": {"symbols": ["I", "Zr", "N", "N", "Zr", "I", "I", "Zr", "N", "N", "Zr", "I", "I", "Zr", "N", "N", "Zr", "I", "Se", "W", "Se", "Se", "W", "Se", "Se", "W", "Se", "Se", "W", "Se"], "cell": [[6.533001, 0.0, 0.0], [3.2665, 5.657745, 0.0], [0.0, 0.0, 27.763242]], "positions": [[4.355334, 3.77183, 7.0], [0.0, 0.0, 9.203664], [2.177667, 0.0, 9.609057], [0.0, 0.0, 11.346207], [2.177667, 0.0, 11.7516], [4.355334, 3.77183, 13.955264], [4.355334, -0.0, 7.0], [3.2665, 1.885915, 9.203664], [5.444167, 1.885915, 9.609057], [3.2665, 1.885915, 11.346207], [5.444167, 1.885915, 11.7516], [4.355334, -0.0, 13.955264], [1.088833, 1.885915, 7.0], [6.533001, 3.77183, 9.203664], [2.177667, 3.77183, 9.609057], [6.533001, 3.77183, 11.346207], [2.177667, 3.77183, 11.7516], [1.088833, 1.885915, 13.955264], [3.576501, 2.055915, 20.763242], [1.94325, 2.998873, 19.096253], [3.576501, 2.055915, 17.429264], [6.843001, 2.055915, 20.763242], [5.20975, 2.998873, 19.096253], [6.843001, 2.055915, 17.429264], [5.209751, 4.884788, 20.763242], [0.31, 0.17, 19.096253], [5.209751, 4.884788, 17.429264], [8.476251, 4.884788, 20.763242], [3.5765, 0.17, 19.096253], [8.476251, 4.884788, 17.429264]]}, "relaxed": {"symbols": ["I", "Zr", "N", "N", "Zr", "I", "I", "Zr", "N", "N", "Zr", "I", "I", "Zr", "N", "N", "Zr", "I", "Se", "W", "Se", "Se", "W", "Se", "Se", "W", "Se", "Se", "W", "Se"], "cell": [[6.533001, 0.0, 0.0], [3.2665, 5.657745, 0.0], [0.0, 0.0, 27.985462]], "positions": [[4.354522, 3.771554, 7.000105], [-0.000687, -0.000281, 9.197046], [2.176659, -0.00029, 9.595864], [-0.001318, -0.000557, 11.323458], [2.177108, 0.000212, 11.721761], [4.353432, 3.770299, 13.922465], [4.354493, -0.000308, 7.000084], [3.265798, 1.885661, 9.196609], [5.443688, 1.88555, 9.596033], [3.266399, 1.886022, 11.321454], [5.443148, 1.88563, 11.721317], [4.350659, 0.002106, 13.920524], [7.620919, 1.885672, 7.0], [6.532247, 3.771674, 9.197033], [2.176609, 3.771574, 9.595991], [6.531988, 3.771575, 11.323371], [2.177017, 3.771143, 11.721431], [7.625851, 1.884465, 13.915486], [3.577691, 2.055973, 20.985034], [1.944583, 2.997683, 19.303802], [3.577014, 2.055342, 17.616391], [6.843307, 2.056716, 20.985462], [5.208197, 3.000722, 19.303302], [6.839738, 2.057668, 17.625853], [5.211767, 4.885829, 20.985167], [0.311678, 0.169747, 19.304176], [5.213325, 4.888566, 17.61908], [8.477867, 4.884711, 20.985253], [3.579007, 0.17033, 19.302596], [8.480809, 4.882038, 17.621644]]}}, "notes_on_the_results": {"warnings": ["One barrier is too near zero for this method to settle the type of alignment."]}, "run_times": ["r²SCAN+rVV10 relaxation of a free sheet in VASP, on 9×9 k-points (6 atoms): 434 s on 16 vCPUs (AMD EPYC).", "r²SCAN and HSE06 bands of a free sheet in VASP, on 12×12 k-points (6 atoms): 520 s on 16 vCPUs (AMD EPYC).", "r²SCAN bands of a free sheet with spin–orbit coupling in VASP, on 24×24 k-points (6 atoms): 272 s on 16 vCPUs (Intel Xeon).", "r²SCAN+rVV10 relaxation of a free sheet in VASP, on 10×10 k-points (3 atoms): 314 s on 16 vCPUs (Intel Xeon).", "r²SCAN and HSE06 bands of a free sheet in VASP, on 18×18 k-points (3 atoms): 209 s on 16 vCPUs (Intel Xeon).", "r²SCAN bands of a free sheet with spin–orbit coupling in VASP, on 36×36 k-points (3 atoms): 575 s on 16 vCPUs (AMD EPYC).", "r²SCAN+rVV10 search for the stack's spacing in VASP, on 4×4 k-points (30 atoms): 836 s on 16 vCPUs (Intel Xeon).", "r²SCAN+rVV10 relaxation of the stack in VASP, on 4×4 k-points (30 atoms): 1,074 s on 16 vCPUs (Intel Xeon).", "r²SCAN+rVV10 energy and dipole of the stack in VASP, on 4×4 k-points (30 atoms): 408 s on 16 vCPUs (AMD EPYC).", "r²SCAN+rVV10 energy and dipole of the stack's lower sheet in VASP, on 4×4 k-points (18 atoms): 319 s on 16 vCPUs (Intel Xeon).", "r²SCAN+rVV10 energy and dipole of the stack's upper sheet in VASP, on 4×4 k-points (12 atoms): 216 s on 16 vCPUs (Intel Xeon)."]}